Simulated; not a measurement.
{"formula": "Tl3VO4", "space_group": "Imm2", "property": "orbital make-up of the electronic states", "method": {"name": "r²SCAN, with Löwdin's projections of the states", "program": "our DFT code", "known_error": "In our tests on 61 crystals, our DFT code and VASP agreed within 0.05 eV on a centre and 1 point on a share nine times in ten, but another choice of orbitals often changes a share by 10 to 60% of itself, and typically moves a centre by 0.1 eV, or by 0.3 for an early metal's d and 0.7 for a metal's p."}, "notes": ["Our DFT code projects the states on free atoms' orbitals, made orthogonal by Löwdin's method, and our own script averages over energy, so counts and shares are approximate.", "A shell's centre is the mean energy of the middle 80% of its filled states, over all its element's atoms, and its marks are the means around their 10% and 90% points. Its count includes its share of the bonds, so a formally empty shell has one too.", "What a shell has below the lowest energy that is counted, as in the 2s bands of N, O and F, is left out, so its count can be short.", "Energies are from the valence-band top, and states are counted down to −12 eV, or −17 for Tl 6s. A shell may have gaps between its marks, so its centre is a mean and needn't be a level. Weight in a distant band can pull a mark far out, and the centre too.", "The shares of the highest filled and the lowest empty state are means over any states that are degenerate with them. Those within 0.3 eV can differ, since a flatter band nearby can outweigh that state.", "The rest of the states lies in shells that aren't named, such as most elements' outer s, or in no orbital, as between the atoms. Most metals' empty p shells aren't projected on, so their neighbours' counts and shares take in part of that weight.", "These states are calculated without spin–orbit coupling, which would split Tl 6p.", "The remaining notes are on the crystal's structure and ground state.", "A real form can lie above another if it is made at high pressure or temperature. DFT can also misrank two forms, as r²SCAN puts rutile above anatase, and hcp Co above bcc.", "In our tests on thirteen oxides of pentavalent V, the gap in r²SCAN was from 13% narrower than the measured one to 30% wider, and more often wider.", "With spin–orbit coupling a gap in r²SCAN is usually too narrow, so it needn't be nearer the real one than the gap without."], "structure": {"cell": {"a": 5.881, "b": 8.235, "c": 6.497}, "sites": [["Tl", "2a", 0, 0, 0], ["Tl", "4d", 0, 0.2351, 0.4724], ["V", "2b", 0, 0.5, 0.9577], ["O", "4c", 0.2545, 0, 0.311], ["O", "4d", 0, 0.3289, 0.1058]], "relaxed_in": "r²SCAN", "starting_structure": "a calculated one from the Materials Project"}, "values": {"filled_shells": {"Tl 6s": {"electrons_per_atom": 1.7, "centre_eV": -3.27, "lower_mark_eV": -5.6, "upper_mark_eV": -0.6}, "Tl 6p": {"electrons_per_atom": 0.7, "centre_eV": -3.01, "lower_mark_eV": -5.4, "upper_mark_eV": -0.9}, "V 3d": {"electrons_per_atom": 3.0, "centre_eV": -3.33, "lower_mark_eV": -5.0, "upper_mark_eV": -1.7}, "O 2p": {"electrons_per_atom": 4.8, "centre_eV": -2.42, "lower_mark_eV": -4.6, "upper_mark_eV": -0.9}}, "shares_within_0.3_eV_of_the_valence_band_top_percent": {"O 2p": 59, "Tl 6s": 32, "Tl 6p": 5, "V 3d": 2, "the rest": 2}, "shares_within_0.3_eV_of_the_conduction_band_bottom_percent": {"Tl 6p": 57, "V 3d": 25, "O 2p": 8, "Tl 6s": 3, "the rest": 6}, "shares_of_the_highest_filled_state_percent": {"O 2p": 62, "Tl 6s": 33, "Tl 6p": 4, "the rest": 1}, "shares_of_the_lowest_empty_state_percent": {"Tl 6p": 65, "V 3d": 18, "O 2p": 4, "Tl 6s": 2, "the rest": 10}}, "ground_state": {"method": "r²SCAN", "program": "our DFT code", "energy_above_hull_meV_per_atom": 7, "magnetic_order": "none"}, "notes_on_the_results": {"notes": ["The remaining notes are on the crystal's structure and ground state.", "The crystal lies 7 meV per atom above another structure of this formula, one from our own calculations in space group P6_3."]}, "run_times": {"this_property": ["Our DFT code, r²SCAN single point with density of states (8 atoms, 6×6×6 k-mesh, 12×12×12 k-mesh for the density of states): 19 s on 16 vCPUs (AMD EPYC)."]}}